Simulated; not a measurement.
{"formula": "Zr6MoRu5", "space_group": "Cmmm", "property": "orbital make-up of the electronic states", "method": {"name": "r²SCAN, with Löwdin's projections of the states", "program": "our DFT code", "known_error": "In our tests on 61 crystals, our DFT code and VASP agreed within 0.05 eV on a centre and 1 point on a share nine times in ten, but another choice of orbitals often changes a share by 10 to 60% of itself, and typically moves a centre by 0.1 eV, or by 0.3 for an early metal's d and 0.7 for a metal's p."}, "notes": ["Our DFT code projects the states on free atoms' orbitals, made orthogonal by Löwdin's method, and our own script averages over energy, so counts and shares are approximate.", "A shell's centre is the mean energy of the middle 80% of its filled states, over all its element's atoms, and its marks are the means around their 10% and 90% points. Its count includes its share of the bonds, so a formally empty shell has one too.", "Energies are from the Fermi level, and states are counted down to −12 eV, or −17 for Zr 4d and Mo 4d. A shell may have gaps between its marks, so its centre is a mean and needn't be a level. Weight in a distant band can pull a mark far out, and the centre too.", "Densities of states are of both spins, and are converged to about 5%, except beside narrow peaks and in dips. Those at the Fermi level are averaged over about 0.1 eV, so beside a steep edge they take in its tail.", "The rest of the states lies in shells that aren't named, such as most elements' outer s, or in no orbital, as between the atoms. Most metals' empty p shells aren't projected on, so their neighbours' counts and shares take in part of that weight."], "structure": {"cell": {"a": 4.622, "b": 13.869, "c": 6.54}, "sites": [["Zr", "4k", 0, 0, 0.2497], ["Zr", "8n", 0, 0.3335, 0.2492], ["Mo", "2b", 0.5, 0, 0], ["Ru", "2c", 0.5, 0, 0.5], ["Ru", "4i", 0, 0.1679, 0], ["Ru", "4j", 0, 0.1674, 0.5]], "relaxed_in": "r²SCAN", "starting_structure": "a calculated one from the Alexandria database"}, "values": {"filled_shells": {"Zr 4d": {"electrons_per_atom": 2.9, "centre_eV": -2.38, "lower_mark_eV": -3.9, "upper_mark_eV": -0.6}, "Mo 4d": {"electrons_per_atom": 5.5, "centre_eV": -1.37, "lower_mark_eV": -3.4, "upper_mark_eV": -0.3}, "Ru 4d": {"electrons_per_atom": 7.4, "centre_eV": -2.39, "lower_mark_eV": -3.7, "upper_mark_eV": -1.1}}, "states_at_the_fermi_level_per_eV_per_atom": 0.38, "mean_states_per_eV_per_atom_in_ranges_from_the_fermi_level": {"−1.5 to 0 eV": 0.99, "−0.3 to 0 eV": 0.52, "0 to 0.3 eV": 0.32, "0 to 1.5 eV": 0.53}, "shares_at_the_fermi_level_percent": {"Zr 4d": 32, "Ru 4d": 28, "Mo 4d": 16, "the rest": 23}, "states_at_the_fermi_level_per_eV_per_atom_of_its_element": {"Zr 4d": 0.25, "Mo 4d": 0.74, "Ru 4d": 0.26}}, "ground_state": {"method": "r²SCAN", "program": "our DFT code", "energy_above_hull_meV_per_atom": 16, "magnetic_order": "none"}, "notes_on_the_results": {"notes": ["Within 1.5 eV of the Fermi level the density of states, per eV and atom and averaged over about 0.1 eV, is highest (1.75) at the lower end of that range. Within 1.5 eV of the Fermi level it is lowest (0.22) at +0.55 eV."]}, "run_times": {"this_property": ["Our DFT code, r²SCAN single point with density of states (12 atoms, 384 k-points, 2,250-point k-mesh for the density of states): 45 s on 16 vCPUs (AMD EPYC)."]}}